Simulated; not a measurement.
{"fragment": "Ru(EtCp)2", "formula": "RuC14H18", "covered_by": "CH3*, 4 in the cell, or 2.5 a nm²", "abbreviations": {"EtCp": "ethylcyclopentadienyl, C7H9"}, "face": "RuAl(100)", "about": "Part of a network of reactions for the thermal atomic layer deposition of RuAl on itself. The slab was cut from the crystal at rev-vdW-DF2's lattice (a = 2.993 Å), and is 8.8 Å thick, with its lowest 57% of atoms held and Al outermost. In rev-vdW-DF2 it had the lowest surface energy of 8 endings of 5 low-index faces that aren't polar, each in its smallest cell, at chemical potentials midway between those of the film's equilibria with its two neighbouring solids. In rev-vdW-DF2's tests of this slab with Cl, CO and an adatom, a finer k-mesh than the energies' moved an energy of adsorption by up to 0.02 eV (0.9%), a wider cell (where the site was the same) by 0.02 eV (0.9%), and more held layers by 0.02 eV (1.2%), where the percentages are of those energies' mean size.", "method": "Plane-wave PAW DFT in our DFT code. rev-vdW-DF2 made the structures and vibrations, from starts that learned potentials proposed, and r²SCAN+rVV10, optB88-vdW and RPBE are single points on those structures. optB88-vdW is close kin to rev-vdW-DF2, so their agreement shows little. RPBE has no dispersion, so it binds large fragments too weakly, to the slab and to each other. A star marks what is adsorbed. Energies are electronic, with no zero-point energy unless they say so. PET-MAD ran with D3 dispersion. The slab is Al72Ru54, with its lowest 72 atoms held, in a cell of 1.61 nm² by 30 Å, with a dipole correction. Its k-mesh is 2×2 shifted for structures and 3×3 for energies, which are extrapolated from a Gaussian smearing of 0.2 eV. Each energy had a search for lower electronic states. rev-vdW-DF2's also tested for a magnet, and the other methods have spin only where it found one. In a bond or a structure the slab's atoms are marked (s) and the layer's (l), and z is from the slab's highest atom under the layer alone. Atoms count as bonded within 1.22 times the sum of their covalent radii plus 0.1 Å, and hollows of different stacking aren't told apart. Wavenumbers are with the slab held still, so by the reduced mass the stretch of a bond to one of its atoms is too low, by up to about half where that atom is much the lighter. The layer is held still too, so the stretch of a heavy atom's bond to one of its light atoms can be several times too low. The layer's copies are spectators, and whatever the equation names is added to them. Every structure has that same count, which stay whole on the slab but are arranged anew, and its energy is taken against the layer alone, as its own search arranged it, which needn't be the lowest way. What is added can squeeze the spectators into the rest of a small cell, which can cost more than on a wide face at this coverage. Only a metal atom that is added, bare or in a complex, may bond to spectators, and not if one of its ligands is their like. Any other bond to one counts as another species, and so as another step. Whether such a layer would form, or last at a process's temperature, isn't tested here.", "the_layer_alone_in_rev-vdW-DF2": {"copies_by_their_bonds": {"C to 1 Al": 4}}, "known_errors": ["Against 9 binding energies of H, O and small molecules on Ru, Rh and Ir, derived from measurements, the mean absolute error was 0.33 eV (29% of the mean size) in rev-vdW-DF2, 0.49 (43%) in r²SCAN+rVV10, 0.33 (29%) in optB88-vdW and 0.29 (25%) in RPBE. In rev-vdW-DF2, all of them were too strong. RPBE's error is mostly that of NH₃ and two alkanes, which it binds too weakly or not at all. In rev-vdW-DF2, 7 differences between them of over 0.2 eV (0.61 on average) were 25% off, and 100% had the right sign. So rev-vdW-DF2 missed our pass mark (0.2 eV and 25%, with differences under 50% off and 85% right in sign). Trends between faces are barely tested. No measured case had a halogen, a precursor or a large ligand, or was on Mo or a compound.", "In all 26 whole reactions that were checked against tabulated enthalpies (of metal halides, carbonyls and RuO₄), all four methods put the way from the gaseous precursor to the film too far uphill, by a mean 1.6 to 1.9 eV a molecule (47% to 57% of the mean size). Their spread doesn't show this error, and how it's shared among the steps is unknown.", "That check is of clean faces. Among spectators only two values were checked, water's binding among O on Ru and CO's barrier to burning among O on Rh (with 0.44 of a layer, against the measured 0.5), and the mean absolute error was 0.18 eV (20% of the mean size) in rev-vdW-DF2, 0.33 (37%) in r²SCAN+rVV10, 0.18 (21%) in optB88-vdW and 0.27 (30%) in RPBE. These are too few for a pass.", "A lower arrangement may exist. A fragment that is no step's reactant has seldom had such a start.", "Of 161 random states and tops on covered faces, a search twice as long from another seed found one lower by over 0.1 eV for 29 (18%), by 1.12 eV at most, and only a higher one for 25. It found one for 1 of the 2 that had none.", "In 14 random cases with no spin in the narrower cells, VASP's r²SCAN+rVV10 gave the saddles' heights over their two ends within 0.008 eV of this program's on average (1.0% of their mean size), and 0.04 eV at worst."], "search": "The learned potential PET-MAD relaxed 56 starts, and then 32 changes to the lowest. The starts brought the free molecule down onto the layer or into a hole in it, or took its poses from the clean face, so a lower form may lie behind a barrier. Another learned potential relaxed the lowest again. DFT relaxed 5 of the proposed structures.", "reaction": "Ru(EtCp)2(g) → Ru(EtCp)2*", "its_energy_eV": {"covered": {"rev-vdW-DF2": -1.06, "r²SCAN+rVV10": -1.13, "optB88-vdW": -1.24, "RPBE": 0.31, "range": "1.55 eV, 166% of their mean size (0.18 eV without RPBE)", "signs": "differ, but only by RPBE's"}, "clean": {"rev-vdW-DF2": -0.75, "r²SCAN+rVV10": -0.79, "optB88-vdW": -0.88, "RPBE": 0.29}}, "rise_from_the_clean_face_eV": {"rev-vdW-DF2": -0.32, "r²SCAN+rVV10": -0.34, "optB88-vdW": -0.36, "RPBE": 0.02, "range": "0.38 eV, 146% of their mean size (0.04 eV without RPBE)", "signs": "too near zero to tell"}, "in_rev-vdW-DF2": {"bonded": "no bond to the slab", "bonded_on_the_clean_face": "no bond to the slab", "bonds_to_the_slab_Å": "none, and the nearest contact is 2.63 Å", "own_bonds_Å": {"C2–C6": 1.53, "Ru1–C9": 2.19, "C6–C9": 1.5, "Ru1–C10": 2.18, "C9–C10": 1.44, "Ru1–C12": 2.18, "C10–C12": 1.43, "Ru1–C14": 2.19, "C12–C14": 1.43, "Ru1–C16": 2.18, "C9–C16": 1.44, "C14–C16": 1.43, "C18–C22": 1.53, "Ru1–C25": 2.2, "C22–C25": 1.5, "Ru1–C26": 2.19, "C25–C26": 1.44, "Ru1–C28": 2.17, "C26–C28": 1.44, "Ru1–C30": 2.17, "C28–C30": 1.44, "Ru1–C32": 2.19, "C25–C32": 1.44, "C30–C32": 1.44}, "bader_charge_e": -0.07, "bader_charges_e": {"Ru1": 0.62, "C2": 0.04, "C6": 0.07, "C9": -0.08, "C10": -0.11, "C12": -0.1, "C14": -0.1, "C16": -0.11, "C18": 0.03, "C22": 0.07, "C25": -0.1, "C26": -0.16, "C28": -0.21, "C30": -0.16, "C32": -0.14}, "work_function_eV": {"the_layer_alone": 4.22, "with_it": 3.58}, "wavenumbers_cm-1": "18 29 32 42 45 52 60 67 94 113 132 166 185 218 233 251 283 336 370 375 396 416 428 449 471 566 574 583 592 611 623 760 768 786 795 804 808 815 820 828 845 851 872 882 890 962 967 993 1008 1015 1027 1031 1037 1043 1045 1059 1060 1180 1192 1198 1215 1245 1252 1291 1303 1327 1336 1352 1354 1359 1363 1367 1382 1409 1427 1436 1442 1443 1452 1453 1459 2846 2909 2931 2948 2955 2955 2993 3010 3012 3018 3094 3111 3118 3124 3128 3129 3139 3146", "to_the_nearest_spectators_Å": ["H31–H(l) 2.30", "H29–H(l) 2.35", "H33–H(l) 2.49"], "structure_Å": "Ru1 0.00 0.00 4.42; C2 -3.69 0.40 5.36; H3 -3.39 -0.06 4.40; H4 -4.66 0.89 5.20; H5 -3.83 -0.41 6.09; C6 -2.64 1.41 5.83; H7 -2.59 2.26 5.12; H8 -2.96 1.84 6.79; C9 -1.26 0.85 6.00; C10 -0.90 -0.50 6.35; H11 -1.59 -1.32 6.49; C12 0.53 -0.57 6.46; H13 1.10 -1.46 6.72; C14 1.06 0.73 6.19; H15 2.11 1.01 6.19; C16 -0.04 1.60 5.91; H17 0.03 2.66 5.64; C18 3.02 -2.36 3.63; H19 3.56 -3.30 3.83; H20 3.60 -1.81 2.87; H21 3.03 -1.76 4.55; C22 1.60 -2.63 3.16; H23 1.07 -3.27 3.89; H24 1.64 -3.22 2.22; C25 0.78 -1.40 2.91; C26 1.27 -0.07 2.64; H27 2.31 0.25 2.65; C28 0.14 0.80 2.41; H29 0.18 1.89 2.29; C30 -1.06 0.00 2.53; H31 -2.08 0.37 2.42; C32 -0.66 -1.34 2.83; H33 -1.32 -2.19 2.97; H(l) -2.37 2.65 2.45; H(l) 1.32 3.93 2.48; H(l) -2.73 -4.18 2.43"}, "run_times": ["a search for a fragment's layers with the learned potential PET-MAD (214 atoms): 13,337 s on 16 vCPUs (Intel Xeon).", "anneals by molecular dynamics, and relaxations with a learned potential, and not DFT (142 atoms): 139 s on one shared H100.", "relaxations with a learned potential, and not DFT, 2 runs (142 to 175 atoms): 1 to 3 s each on one shared H100.", "rev-vdW-DF2 relaxation of a slab in our DFT code, 9 runs (142 to 175 atoms): 160 to 1,128 s each on 16 vCPUs (AMD EPYC, Intel Xeon).", "rev-vdW-DF2 single point on a slab in our DFT code, with a search for lower electronic states, 4 runs (142 to 175 atoms): 152 to 393 s each on 16 vCPUs (AMD EPYC, Intel Xeon).", "a search for a fragment's poses with the learned potential PET-MAD (159 atoms): 1,028 s on 16 vCPUs (AMD EPYC).", "a search for a fragment's poses among spectators with the learned potential PET-MAD (175 atoms): 1,194 s on 16 vCPUs (Intel Xeon).", "r²SCAN+rVV10 single point on a slab in our DFT code, with a search for lower electronic states, 2 runs (142 to 175 atoms): 361 to 611 s each on 16 vCPUs (AMD EPYC, Intel Xeon).", "optB88-vdW single point on a slab in our DFT code, with a search for lower electronic states, 2 runs (142 to 175 atoms): 136 to 231 s each on 16 vCPUs (AMD EPYC, Intel Xeon).", "RPBE single point on a slab in our DFT code, with a search for lower electronic states, 2 runs (142 to 175 atoms): 81 to 179 s each on 16 vCPUs (AMD EPYC, Intel Xeon).", "rev-vdW-DF2 force constants of an adsorbate by finite differences in our DFT code, 6 runs (175 atoms): 1,334 to 3,538 s each on 16 vCPUs (AMD EPYC, Intel Xeon)."]}